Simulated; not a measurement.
{"formula": "Ag2VF8", "space_group": "C2/m", "property": "band gap", "method": {"name": "HSE06, without phonons or spin–orbit coupling", "program": "dft", "known_error": "In our tests HSE06 and r²SCAN disagreed on which magnets are half-metals, as on Co₂MnSi and Co₂FeSi, and we have no test of one spin's gap against measurement."}, "notes": ["HSE06 exaggerates a metal's splitting of the spins, and can make a half-metal of one that really has no such gap, or no moments.", "The calculation keeps the crystal's symmetry, so it could miss a gap that needs orbitals or charges to order, or atoms to pair.", "The remaining notes are on the crystal's structure and ground state.", "Without a U, r²SCAN+rVV10 can turn an insulating oxide or halide with moments into a metal.", "r²SCAN+rVV10 can give a metal moments that are too large, or that the real one lacks, and can choose the wrong order."], "caution": "The crystal's structure or ground state is in some doubt; see the notes after the results.", "values": {"band_gap_eV": 0.0, "gap_of_one_spin_eV": 2.08, "sizes_of_the_largest_moments_within_atomic_spheres_μB": {"Ag": 0.32, "F": 0.16}}, "structure": {"cell": {"a": 9.34, "b": 7.376, "c": 4.392, "beta": 105.76}, "sites": [["Ag", "4i", 0.3576, 0, 0.6768], ["V", "2a", 0, 0, 0], ["F", "4i", 0.1196, 0, 0.7487], ["F", "4i", 0.392, 0, 0.2007], ["F", "8j", 0.1145, 0.1713, 0.2353]], "relaxed_in": "r²SCAN+rVV10", "starting_structure": "a calculated one from the Alexandria database"}, "ground_state": {"method": "r²SCAN+rVV10", "program": "dft", "energy_above_hull_meV_per_atom": 41, "band_gap_eV": 0.0, "magnetic_order": "ferromagnetic", "kind_of_order_is_decided_in_this_method": false}, "notes_on_the_results": {"notes": ["It is a half-metal in HSE06: the majority spin has a gap of 2.08 eV, with the Fermi level about 1.2 eV above the gap's lower edge.", "In r²SCAN+rVV10 it is a half-metal too.", "The remaining notes are on the crystal's structure and ground state.", "The crystal's relaxation moved far from the starting structure.", "The magnetic order is undecided, since the lowest states are too close to rank with confidence."]}, "run_times": {"this_property": ["HSE06 single point with band energies, 2 runs (11 atoms, 96 k-points, bands at 10 k-points, spin-polarised): 4.5 to 5.8 min each on 16 vCPUs (AMD EPYC).", "PBEsol+U single point, 2 runs (11 atoms, 18 k-points, spin-polarised): 7 to 10 s each on 4 vCPUs (AMD EPYC).", "PBEsol+U search for the lowest filling of the orbitals (11 atoms, 18 k-points, spin-polarised, light settings): 17 s on 4 vCPUs (AMD EPYC).", "Together these used 2.8 vCPU-hours."]}}